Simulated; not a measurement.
{"formula": "ZnGeP2", "space_group": "I-42d", "property": "relaxed structure and ground state", "method": {"name": "OFR2", "program": "VASP 6.6.1", "in_general": "The crystal is relaxed with density functional theory in VASP, a plane-wave PAW code, using OFR2, a meta-GGA functional that takes the density's Laplacian in place of the orbitals' kinetic energy, with spin. DFT starts from a learned potential's guess (PET-MAD or PET-OMat) where that lies near the starting structure, and from the starting structure too where the guess goes far. A few collinear magnetic orders are tried wherever a moment survives, and the relaxation keeps the starting symmetry unless such an order lowers it. All this is at 0 K, for perfectly ordered crystals, without zero-point energy, spin–orbit coupling, a Hubbard U or long-range dispersion forces. VASP gives the energies, forces and stresses, and our own optimiser moves the atoms and the cell, with the stress corrected for the finite cutoff. In our tests 14 of 17 magnets with up to four atoms gave a result, for 4 to 38 core-hours each, and most larger ones hadn't after three hours on 16 CPUs. Its stress missed its energy's slope by enough to move the volumes of elemental H, Mn and Fe by 4 to 5%, and its forces on Zr were noisy by up to 0.08 eV/Å. Two elements that it doesn't take here converged in it to energies that seem too low by over 0.1 eV per atom, and a compound could do the same.", "caveats": ["In our tests this functional took one or more elements, which it isn't run on, to energies that seem too low by over 0.1 eV per atom. A compound could do the same."]}, "structure": {"cell": {"a": 5.426, "c": 10.695}, "sites": [["Zn", "4a", 0, 0, 0], ["Ge", "4b", 0, 0, 0.5], ["P", "8d", 0.2528, 0.25, 0.125]], "relaxed_in": "OFR2", "starting_structure": "a measured one from the Crystallography Open Database", "before_relaxation": {"space_group": "I-42d", "cell": {"a": 5.46, "c": 10.76}, "sites": [["Zn", "4a", 0, 0, 0], ["Ge", "4b", 0, 0, 0.5], ["P", "8d", 0.264, 0.25, 0.125]]}}, "values": {"volume_Å3_per_atom": 19.68, "density_g_per_cm3": 4.22, "formation_energy_eV_per_atom": -0.253, "band_gap_eV": 1.26, "least_direct_gap_eV": 1.43, "magnetic_order": "none"}, "measured": ["Measured at an unlisted temperature: a = 5.460 Å and c = 10.760 Å (Pfister, Acta Crystallographica 11, 221, 1958; COD 2310649). The relaxed volume is 1.8% smaller. In the measured cell, the relaxed fractional coordinates put every atom within 0.07 Å of its measured place."], "notes_on_the_results": {"notes": ["Relaxed ZnGeP₂: space group I-42d, 8 atoms in the primitive cell, 19.68 Å³ per atom, 4.22 g/cm³", "Neighbours: Zn has 4 P at 2.35 Å [ZnP₄ tetrahedron]. Ge has 4 P at 2.33 Å [GeP₄ tetrahedron]. P has 2 Ge at 2.33 Å and 2 Zn at 2.35 Å. The shortest Zn–Zn distance is 3.81 Å, Zn–Ge 3.81 Å and Ge–Ge 3.81 Å.", "Formation energy: −0.253 eV per atom, from hcp Zn (space group P6_3/mmc), Ge (space group Fd-3m) and black P (space group Cmce; measured enthalpies usually start from red P or else from white P, which lies higher).", "Magnetism: no moments survive from a start with parallel spins.", "Band gap (OFR2): 1.26 eV, indirect, from Γ to a point near k = (0.14, 0, 1). The least direct gap is 1.43 eV, at Γ. Here k is in the reciprocal axes of the conventional cell."]}, "run_times": {"this_calculation": ["VASP, OFR2 single point, 2 runs (8 atoms): 98 s (32 k-points, spin-polarised, light settings) and 2.0 min (147 k-points) on 4 vCPUs (AMD EPYC).", "The learned potential PET-OMat, finite-difference Hessian to precondition DFT's relaxation (8 atoms): 14 s on 4 vCPUs (AMD EPYC).", "VASP, OFR2 relaxation (8 atoms, 32 k-points, 3 steps): 1.8 min on 16 vCPUs (AMD EPYC).", "VASP, OFR2 single point with band energies (8 atoms, 75 k-points, bands at 83 k-points): 5.1 min on 4 vCPUs (AMD EPYC).", "Together these used 65 vCPU-minutes."]}}